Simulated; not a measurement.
{"formula": "TiAgIn2", "space_group": "P4/mmm", "property": "plasma frequency and Fermi velocity", "method": {"name": "r²SCAN", "program": "The DFT code and BoltzTraP2 26.3.1", "known_error": "In our tests on 28 metals, its plasma frequencies missed the measured ones by 13% in the median and were mostly too high, most of all in the magnets Fe and FeSn, at 1.7 and 2.6 times the measured."}, "notes": ["BoltzTraP2 interpolated the bands from 336 irreducible k-points. The sums over the Fermi surface are at 300 K, without spin–orbit coupling. The plasma frequency is Drude's, unscreened. All electrons are taken to have one mean free path λ, which isn't calculated. Correlations that make electrons heavier are left out.", "These are the figures of the magnetic order that is given, and can change much with that order.", "The remaining notes are on the crystal's structure and ground state.", "r²SCAN can give a metal moments that are too large, or that the real one lacks, and can choose the wrong order."], "values": {"plasma_frequency_eV": 3.25, "rms_fermi_velocity_1e5_m_per_s": 4.87, "resistivity_times_mean_free_path_1e-16_ohm_m2": 24.4, "lowest_plasma_frequency_eV": 2.9, "highest_plasma_frequency_eV": 3.86, "resistivity_times_mean_free_path_along_best_axis_1e-16_ohm_m2": 18.0, "resistivity_times_mean_free_path_along_worst_axis_1e-16_ohm_m2": 29.7}, "structure": {"cell": {"a": 4.385, "c": 4.048}, "sites": [["Ti", "1a", 0, 0, 0], ["Ag", "1c", 0.5, 0.5, 0], ["In", "2e", 0, 0.5, 0.5]], "relaxed_in": "r²SCAN", "starting_structure": "a calculated one from the Alexandria database"}, "ground_state": {"method": "r²SCAN", "program": "dft", "energy_above_hull_meV_per_atom": 33, "magnetic_order": "antiferromagnetic"}, "notes_on_the_results": {"notes": ["The plasma frequency is 2.90 eV in the ab plane and 3.86 along c, with a root mean square of 3.25. On their own k-mesh, these sums have 0.33 states per eV and atom at the Fermi level.", "The resistivity times λ is 29.7 × 10⁻¹⁶ Ω m² in the ab plane and 18.0 along c, with a harmonic mean of 24.4."]}, "run_times": {"this_property": ["r²SCAN single point with band energies, 5 runs (8 atoms, 588 k-points, spin-polarised): from 12 s (bands at 60 k-points) to 21 s (bands at 320 k-points) on 16 vCPUs (AMD EPYC), summing to 85 s.", "BoltzTraP2, band interpolation and Boltzmann transport, 3 runs (8 atoms): from 4 s (10 bands, 60 irreducible k-points) to 7 s (12 bands, 336 irreducible k-points) on 4 vCPUs (AMD EPYC), summing to 16 s.", "Together these used 24 vCPU-minutes."]}}